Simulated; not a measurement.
{"formula": "Zr5O2N5", "space_group": "C2/m", "property": "plasma frequency and Fermi velocity", "method": {"name": "r²SCAN", "program": "The DFT code and BoltzTraP2 26.3.1", "known_error": "In our tests on 28 metals, its plasma frequencies missed the measured ones by 13% in the median and were mostly too high, most of all in the magnets Fe and FeSn, at 1.7 and 2.6 times the measured."}, "notes": ["BoltzTraP2 interpolated the bands from 414 irreducible k-points. The sums over the Fermi surface are at 300 K, without spin–orbit coupling. The plasma frequency is Drude's, unscreened. All electrons are taken to have one mean free path λ, which isn't calculated. Correlations that make electrons heavier are left out."], "caution": "The crystal's structure or ground state is in some doubt; see the notes after the results.", "structure": {"cell": {"a": 10.513, "b": 3.095, "c": 9.174, "beta": 105.72}, "sites": [["Zr", "2a", 0, 0, 0], ["Zr", "4i", 0.1126, 0, 0.4232], ["Zr", "4i", 0.2979, 0, 0.1912], ["O", "4i", 0.0456, 0, 0.7878], ["N", "2d", 0, 0.5, 0.5], ["N", "4i", 0.2631, 0, 0.6466], ["N", "4i", 0.3434, 0, 0.9463]], "relaxed_in": "r²SCAN", "starting_structure": "a calculated one from the Materials Project"}, "values": {"plasma_frequency_eV": 2.82, "rms_fermi_velocity_1e5_m_per_s": 6.54, "resistivity_times_mean_free_path_1e-16_ohm_m2": 41.1, "lowest_plasma_frequency_eV": 1.34, "highest_plasma_frequency_eV": 4.24, "resistivity_times_mean_free_path_along_best_axis_1e-16_ohm_m2": 18.7, "resistivity_times_mean_free_path_along_worst_axis_1e-16_ohm_m2": 165}, "ground_state": {"method": "r²SCAN", "program": "dft", "energy_above_hull_meV_per_atom": 58, "magnetic_order": "none"}, "notes_on_the_results": {"notes": ["The plasma frequency is 4.24 eV along b, 2.00 at 13° from c and 1.34 at 13° from the normal to the bc plane, with a root mean square of 2.82.", "The resistivity times λ is 18.7 × 10⁻¹⁶ Ω m² along b, 75.0 at 11° from c and 165 at 11° from the normal to the bc plane, with a harmonic mean of 41.1.", "The remaining notes are on the crystal's structure and ground state.", "The crystal's relaxation began in space group Cm with 12 atoms in the primitive cell, and ended within 0.03 Å of the higher symmetry of space group C2/m.", "Learned potentials relaxed some other structures of this formula and put them higher, and DFT didn't calculate them, so one may still be lower."]}, "run_times": {"this_property": ["r²SCAN single point with band energies, 3 runs (12 atoms, 400 k-points): from 8 s (bands at 148 k-points) to 15 s (bands at 414 k-points) on 16 vCPUs (AMD EPYC), summing to 31 s.", "BoltzTraP2, band interpolation and Boltzmann transport, 2 runs (12 atoms, 2 bands): 2 s (414 irreducible k-points) and 3 s (148 irreducible k-points) on 4 vCPUs (AMD EPYC).", "Together these used 8.6 vCPU-minutes."]}}